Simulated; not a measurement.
{"formula": "As2Se3", "space_group": "P2_1/c", "property": "point defect", "of": {"defect": "interstitial Se"}, "method": {"name": "HSE06 supercell at one k-point, with the atoms relaxed from where r²SCAN+rVV10 left them after a search in PBEsol, and corrected for its size, with r²SCAN+rVV10's changes of energy in a larger supercell of 120 atoms", "program": "VASP 6.6.1, with our DFT code for the band gap and the permittivities, and pydefect 0.10.1 for the correction", "known_error": "This sort of defect wasn't checked systematically, but donors' levels deeper than 0.1 eV were 0.3 eV from measured ones on average, and anion vacancies' 0.5 eV; those tests had no larger supercell and no relaxation in the hybrid."}, "notes": ["Charges from +4 to −2 were calculated, in a supercell of 60 atoms whose images lie 10.0 Å apart. There, at one mean-value k-point, away from Γ, VASP relaxed 92 defect structures with PBEsol, and then, with r²SCAN+rVV10, the best at each charge that the defect held. A relaxation stops, often at its first step in the second functional, once it is predicted to gain under 4 meV more in the first or 8 meV in the second, and that gain is counted. One that runs out of steps may have up to 50 meV left. The size correction (after Kumagai and Oba) uses a static permittivity of 7.4 to 14.9 by axis.", "Each charge's spin was chosen in PBEsol, at a k-point that splits degenerate levels, so a higher one may be the true one. Only its likeliest places were calculated, so a lower one may have been missed. Only the nearest neighbours are listed, so longer bonds may be left out.", "The remaining notes are on the crystal's structure and ground state.", "The gap in r²SCAN+rVV10 is typically 20 to 30% too narrow, by our tests."], "caution": "Some of these results are doubtful; see the notes after them.", "values": {"host_band_gap_eV": 2.07, "stable_charges": [2, 0, -2], "transition_levels": [{"charges": "+2/0", "above_valence_band_eV": 0.39, "below_conduction_band_eV": 1.68}, {"charges": "0/-2", "above_valence_band_eV": 1.85, "below_conduction_band_eV": 0.22}]}, "structure": {"cell": {"a": 4.327, "b": 10.001, "c": 12.799, "beta": 109.23}, "sites": [["As", "4e", 0.1074, 0.1756, 0.4892], ["As", "4e", 0.374, 0.1972, 0.7646], ["Se", "4e", 0.1291, 0.6195, 0.5972], ["Se", "4e", 0.3164, 0.0914, 0.3468], ["Se", "4e", 0.4409, 0.7022, 0.3782]], "relaxed_in": "r²SCAN+rVV10", "starting_structure": "a measured one from the Crystallography Open Database"}, "ground_state": {"method": "r²SCAN+rVV10", "program": "our DFT code", "energy_above_hull_meV_per_atom": 0, "magnetic_order": "none"}, "notes_on_the_results": {"notes": ["VASP then relaxed the perfect cell and seven of the defect's structures in HSE06, on the same lattice but without dispersion forces. The perfect cell's atoms moved by up to 0.04 Å, which gained 0.13 eV, and the defect's structures were given the same moves beforehand. The valence-band top is the perfect cell's highest level, moved by r²SCAN's step from its k-point to the true top. The gap of 2.07 eV is HSE06's by our DFT code on r²SCAN's structure, plus the 0.07 eV by which relaxing widened it at the cell's k-point.", "With r²SCAN+rVV10, VASP also relaxed the states that are stable or nearly so in a larger supercell, of 120 atoms whose images lie 15.7 Å apart, and corrected them likewise. That changed their energies by +0.06 eV at +2, +0.09 eV at +1, −0.02 eV at 0, 0.00 eV at −1 and +0.31 eV at −2. HSE06 wasn't run in that cell, and its energies at those charges are given the same changes. A still larger cell might move a level by up to as much again, either way.", "As the Fermi level rises through the gap, the defect's charge goes from +2 to 0, then −2. (+2/0) lies 0.39 eV above the valence-band top and 1.68 eV below the conduction-band bottom. It takes more than one electron at once (negative U), and there the charge +1 lies 0.56 eV higher. (0/−2) lies 1.85 eV above the valence-band top and 0.22 eV below the conduction-band bottom. It takes more than one electron at once (negative U), and there the charge −1 lies 0.39 eV higher.", "Counting from the valence-band top, the study from r²SCAN+rVV10's energies, in HSE06's gap of 2.00 eV on r²SCAN's structure, has (+2/0) at 0.38 eV; (0/−2) at 1.75 eV.", "At a charge of −2, it has 2 As at 2.36 to 2.45 Å, and one As atom has moved 1.4 Å away from it. At a charge of 0, it has 1 Se at 2.30 Å and 1 As at 2.43 Å, and one Se atom has moved 1.1 Å away from it. At a charge of +2, it has 4 Se at 2.40 to 2.88 Å.", "The defect's own relaxation in HSE06 gained 0.05 eV at +4, 0.04 eV at +3, 0.09 eV at +2, 0.03 eV at +1, 0.03 eV at 0, 0.02 eV at −1 and 0.03 eV at −2.", "The following capture's numbers are only for information, and aren't settled, since one of its two states isn't counted as stable. At a charge of −2 the defect can capture a hole from the valence-band top, which frees 1.46 eV. The atoms then rearrange, by 48.2 amu^½ Å in mass-weighted distance, and give 0.39 eV to phonons, so the emission peaks at 1.07 eV. Of that relaxation, 0.04 eV is the correction for the cell's size, mostly for the ions' polarisation beyond it. The motion and its forces are only those within the cell. An atom moves by 1.5 Å or more, so that distance is too long if a like site lies nearer. By the forces that set off that motion, the phonons' mean energy is 9 meV, and so the Huang–Rhys factor is 46. That makes the band 0.14 eV wide at half its height in the cold, and 0.34 eV at 300 K. The two states' parabolas cross 0.72 eV up, which is the classical barrier to capture without light. Any error in HSE06's gap passes into these energies. This capture is at the level (−1/−2), 1.46 eV above the valence-band top and 0.61 eV below the conduction-band bottom. That isn't among the levels above, since the state at a charge of −1 misses being stable by 0.39 eV where it comes nearest. In that state, with one unpaired electron and 66% of the atoms' spin on two Se, it has 3 As at 2.58 to 2.80 Å and 1 Se at 2.67 Å.", "At a charge of +4, +2 and −2 at least one starting structure didn't settle, or rearranged the whole cell, and is left out. That near the conduction-band bottom, and at so high a charge, (0/−2) may not lie in the gap at all, given the error of the correction for the cell's size."]}, "run_times": {"this_property": ["Our DFT code, r²SCAN single point (20 atoms, 20 k-points): 11 s on 4 vCPUs (AMD EPYC).", "Our DFT code, r²SCAN single point (20 atoms, 84 k-points): 28 s on 16 vCPUs (Intel Xeon).", "Our DFT code, r²SCAN single point with band energies, 4 runs (20 atoms): from 7 s (48 k-points, bands at 4 k-points) to 19 s (20 k-points, bands at 61 k-points) on 16 vCPUs, summing to 57 s.", "Our DFT code, HSE06 single point with band energies (20 atoms, 24 k-points, bands at 6 k-points): 3.5 min on 32 vCPUs (AMD EPYC).", "Our DFT code, r²SCAN DFPT Γ-point phonons, permittivity and Born charges with their ground state (20 atoms, 45 k-points, 140-point k-mesh for the density and further k-points of its own for the field's response): 4.2 min on 16 vCPUs (AMD EPYC).", "pydefect, finite-size charge corrections, 89 runs: 2 to 4 s each on 4 vCPUs, summing to 3.3 min.", "Its runs, timed or not, include those on the perfect crystal, and the semilocal search for the defect's structures."]}}